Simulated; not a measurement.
{"material": "amorphous Zn₆₇Ga₃₃ oxide", "family": "amorphous oxide semiconductors", "design": {"base": "Zn", "second": "Ga", "second_percent": 33, "third": null, "third_percent": 0, "fourth": null, "fourth_percent": 0}, "nominal_atomic_percent": {"Ga": 15.24, "O": 53.81, "Zn": 30.95}, "method": "One cell of this glass, which learned potentials quenched from the melt and DFT then relaxed. One cell's values scatter about the glass's. Springs kept the hot anions from pairing. So fast a quench leaves more disorder than a real glass has, and the composition may really crystallise or unmix. VASP then calculated the cells in r²SCAN+rVV10 at one k-point, without spin. A cell counts as relaxed if no force is over 0.15 eV/Å. A learned potential proposes how the ions follow a strain or a field, and directions in which it slides are pinned. That can leave one cell's modulus a fifth too high. The moduli are Voigt's averages, an upper bound. Neighbours are counted within 1.32 times the cation's usual distance to its three nearest anions, and their means are over the cations. The mean bond length averages each kind of bond's median. The formation energy is from the elements' crystals and molecules, whose runs had their own cutoff and k-meshes, with no correction. The electrons' responses are plain r²SCAN's. ε∞ is from our DFT code, by perturbation theory on a 3×3×3 mesh, with the cells as VASP had relaxed them. The ions' part of κ is VASP's, with Born charges from a finite field at one k-point. The spectrum is VASP's, of independent electrons on a 3×3×3 mesh, with the empty bands raised by HSE06's shift. Tauc's line is fitted where α is 30,000 to 200,000 per cm, and no gap is given where it ends well below the cells' lowest transitions. The index is at 633 nm, from our DFT code's ε∞, with that spectrum's dispersion.", "check_against_measurements": {"summary": "Against measurements on dense films and bulk glasses of oxides and oxynitrides, this method's mean error, and its root-mean-square error in a change, were: density 1% low and 5% (45 cases); Young's modulus 18% low and 21% (29 cases); index 1% high and 3% (34 cases); dielectric constant κ 3% low and 37% (76 cases); Tauc gap 13% low and 23% (31 cases, and 1 with no value). Over amorphous materials of all sorts, they were 1% high and 2% for 50 bond lengths, and 1% high and 13% for 53 coordination numbers. No formation energy or thermal conductivity was compared. Those cases had ε∞ from VASP's finite field at one k-point, so the index and κ with our DFT code's ε∞ haven't been compared with measurements.", "properties": {"density": {"bar": "met", "least_change_taken_as_resolved": "12%"}, "Young's modulus": {"bar": "missed, with an error in a change of 21% (23% among films), against a bar of 11% and 64% for predicting no change", "least_change_taken_as_resolved": "26%"}, "refractive index": {"bar": "missed, with an error in a change of 4.1% among films, against a bar of 3.5% and 19% for predicting no change", "least_change_taken_as_resolved": "7%"}, "dielectric constant κ": {"bar": "missed, with an error in a change of 37% (45% among films), against a bar of 15% and 90% for predicting no change", "least_change_taken_as_resolved": "57%"}, "mean bond length": {"bar": "missed, with an error in a change of 2.7% among films, against a bar of 2% and 22% for predicting no change", "least_change_taken_as_resolved": "4%"}, "mean coordination number": {"bar": "missed, with an error in a change of 13% (15% among films), against a bar of 10% and 69% for predicting no change", "least_change_taken_as_resolved": "17%"}}}, "atoms_in_the_cell": {"Ga": 14, "O": 51, "Zn": 30}, "density_g_per_cm3": 5.507, "youngs_modulus_gpa": 100.581, "mean_coordination": 4.318, "mean_bond_length_angstrom": 1.947, "formation_energy_ev_per_atom": -1.722, "static_dielectric_constant": 13.391, "refractive_index": 2.052, "bulk_modulus_gpa": 95.508, "shear_modulus_gpa": 37.97, "electronic_dielectric_constant": 4.008, "hse06_gap_between_levels_at_gamma_ev": 2.698, "failures": [], "structure_from_the_learned_potential": {"cubic_cell_side_angstrom": 10.488, "positions_angstrom": {"Ga": [[5.325, 1.628, 0.595], [0.398, 4.152, 2.021], [7.06, 9.559, 4.645], [7.967, 2.533, 2.351], [0.489, 1.671, 0.099], [9.863, 4.013, 6.2], [8.644, 5.245, 4.025], [0.343, 9.23, 9.238], [5.839, 7.688, 6.943], [2.534, 1.67, 5.779], [8.427, 0.845, 9.03], [3.818, 6.143, 8.472], [5.601, 6.819, 0.699], [0.65, 6.603, 4.623]], "O": [[2.477, 7.072, 7.666], [4.597, 7.302, 9.722], [7.005, 2.611, 0.796], [10.102, 5.172, 0.543], [4.572, 5.275, 3.976], [0.207, 10.364, 0.208], [4.946, 9.082, 7.725], [4.156, 2.657, 1.674], [5.272, 5.025, 0.865], [0.801, 1.357, 5.158], [9.444, 2.258, 9.739], [4.939, 2.833, 9.606], [2.01, 5.036, 1.796], [7.39, 7.148, 0.432], [5.161, 5.987, 7.233], [9.688, 6.738, 3.341], [2.874, 9.985, 5.531], [7.672, 4.935, 8.895], [8.943, 2.432, 6.247], [6.895, 1.074, 8.035], [1.969, 9.717, 8.448], [6.68, 2.881, 3.644], [0.262, 4.806, 4.771], [5.784, 0.417, 2.022], [4.429, 0.03, 10.203], [3.573, 2.138, 4.298], [0.872, 2.307, 1.869], [8.328, 5.102, 5.814], [8.784, 0.95, 2.592], [0.323, 7.65, 6.128], [0.109, 4.554, 7.843], [7.501, 8.825, 3.009], [5.899, 8.172, 5.16], [4.718, 7.618, 2.129], [9.668, 10.283, 8.011], [2.696, 5.032, 9.457], [1.681, 8.031, 0.117], [2.516, 3.502, 6.411], [0.434, 9.573, 3.181], [1.921, 2.301, 9.629], [3.761, 1.289, 7.234], [2.169, 7.31, 3.957], [5.781, 3.448, 6.357], [7.199, 5.713, 2.95], [6.115, 0.55, 5.146], [7.553, 7.643, 7.509], [8.781, 9.66, 5.348], [7.616, 10.109, 10.178], [9.217, 3.879, 2.807], [9.995, 7.61, 8.848], [2.831, 10.27, 2.289]], "Zn": [[9.391, 4.174, 9.399], [0.65, 6.443, 7.745], [7.148, 2.301, 5.573], [3.035, 0.862, 8.974], [3.552, 3.922, 0.337], [1.275, 9.315, 1.472], [7.651, 10.134, 1.581], [9.341, 8.675, 3.602], [0.013, 1.005, 3.424], [1.928, 3.642, 8.195], [6.043, 10.001, 9.029], [2.712, 1.74, 2.557], [3.208, 6.117, 2.917], [6.466, 4.051, 10.088], [4.108, 4.044, 5.415], [8.119, 6.969, 9.185], [1.403, 6.156, 0.212], [2.123, 8.694, 6.7], [5.251, 1.473, 3.594], [4.481, 9.508, 1.667], [2.256, 9.261, 3.912], [3.271, 8.674, 9.49], [4.663, 10.312, 6.257], [9.148, 8.497, 6.908], [6.855, 4.913, 7.082], [5.366, 2.287, 7.823], [5.855, 6.938, 3.692], [5.634, 4.255, 2.665], [8.623, 6.263, 1.566], [9.826, 0.705, 6.245]]}}, "structure_relaxed_by_dft": {"cubic_cell_side_angstrom": 10.421, "positions_angstrom": {"Ga": [[5.296, 1.604, 0.568], [0.508, 4.152, 2.375], [7.002, 9.549, 4.63], [7.879, 2.49, 2.317], [0.478, 1.67, 0.207], [10.126, 3.657, 5.852], [8.447, 5.204, 3.909], [0.298, 9.141, 9.232], [5.713, 7.586, 6.829], [2.576, 1.906, 5.779], [8.366, 0.839, 9.022], [3.705, 6.106, 8.426], [5.568, 6.766, 0.651], [0.701, 6.462, 4.488]], "O": [[2.347, 7.087, 7.704], [4.55, 7.272, 9.622], [7.003, 2.512, 0.708], [10.066, 5.085, 0.595], [4.603, 5.381, 3.985], [0.116, 10.295, 0.284], [4.943, 9.024, 7.648], [4.166, 2.632, 1.694], [5.214, 4.979, 0.826], [0.717, 1.796, 5.324], [9.424, 2.234, 9.681], [4.866, 2.824, 9.536], [2.094, 4.974, 1.779], [7.349, 7.158, 0.411], [4.936, 5.921, 7.083], [9.63, 6.634, 3.282], [2.711, 9.996, 5.566], [7.694, 4.885, 8.886], [8.809, 2.369, 6.172], [6.828, 1.071, 8.037], [1.913, 9.704, 8.439], [6.583, 2.9, 3.587], [0.665, 4.583, 4.386], [5.762, 0.38, 2.009], [4.385, 0.015, 10.136], [3.497, 2.045, 4.223], [0.842, 2.276, 1.999], [8.667, 5.01, 5.673], [8.645, 0.902, 2.724], [0.296, 7.471, 5.999], [0.157, 4.368, 7.624], [7.456, 8.7, 3.041], [5.763, 8.198, 5.09], [4.664, 7.584, 2.059], [9.567, 10.162, 7.99], [2.61, 5.019, 9.433], [1.542, 7.981, 0.143], [2.675, 3.701, 6.452], [0.413, 9.611, 3.307], [1.942, 2.308, 9.7], [3.752, 1.368, 7.197], [2.147, 7.318, 3.816], [5.932, 3.6, 6.38], [7.097, 5.694, 2.8], [6.034, 0.589, 5.134], [7.46, 7.191, 7.259], [8.706, 9.547, 5.391], [7.578, 9.969, 10.125], [9.114, 3.81, 2.818], [9.87, 7.531, 8.689], [2.787, 10.172, 2.236]], "Zn": [[9.431, 4.127, 9.304], [0.584, 6.27, 7.605], [7.061, 2.314, 5.474], [3.014, 0.887, 8.918], [3.459, 3.88, 0.363], [1.168, 9.24, 1.554], [7.616, 10.006, 1.595], [9.314, 8.563, 3.66], [10.39, 1.082, 3.523], [1.933, 3.599, 8.207], [5.991, 9.92, 8.984], [2.678, 1.699, 2.514], [3.258, 6.149, 2.83], [6.424, 4.004, 10.002], [4.278, 4.503, 5.675], [8.03, 6.915, 9.1], [1.341, 6.084, 0.26], [1.988, 8.654, 6.675], [5.181, 1.46, 3.547], [4.437, 9.449, 1.596], [2.297, 9.242, 3.909], [3.173, 8.604, 9.448], [4.545, 10.265, 6.209], [9.054, 8.297, 6.864], [7.192, 4.976, 6.981], [5.389, 2.362, 7.744], [5.894, 7.03, 3.572], [5.455, 4.222, 2.667], [8.602, 6.133, 1.436], [9.689, 0.677, 6.274]]}}, "run_times": ["r²SCAN response to a field in our DFT code, 4 runs (95 to 104 atoms): 24 to 41 s each on one H100."]}